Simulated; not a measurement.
{"formula": "HfZr12Al3", "space_group": "P4/mmm", "property": "plasma frequency and Fermi velocity", "method": {"name": "r²SCAN", "program": "The DFT code and BoltzTraP2 26.3.1", "known_error": "In our tests on 28 metals, its plasma frequencies missed the measured ones by 13% in the median and were mostly too high, most of all in the magnets Fe and FeSn, at 1.7 and 2.6 times the measured."}, "notes": ["BoltzTraP2 interpolated the bands from 1012 irreducible k-points. The sums over the Fermi surface are at 300 K, without spin–orbit coupling. The plasma frequency is Drude's, unscreened. All electrons are taken to have one mean free path λ, which isn't calculated. Correlations that make electrons heavier are left out."], "structure": {"cell": {"a": 4.411, "c": 17.739}, "sites": [["Hf", "1a", 0, 0, 0], ["Zr", "1c", 0.5, 0.5, 0], ["Zr", "1d", 0.5, 0.5, 0.5], ["Zr", "2h", 0.5, 0.5, 0.256], ["Zr", "4i", 0, 0.5, 0.1302], ["Zr", "4i", 0, 0.5, 0.3776], ["Al", "1b", 0, 0, 0.5], ["Al", "2g", 0, 0, 0.2541]], "relaxed_in": "r²SCAN", "starting_structure": "a calculated one from the Alexandria database"}, "values": {"plasma_frequency_eV": 2.77, "rms_fermi_velocity_1e5_m_per_s": 2.55, "resistivity_times_mean_free_path_1e-16_ohm_m2": 17.5, "lowest_plasma_frequency_eV": 2.32, "highest_plasma_frequency_eV": 2.97, "resistivity_times_mean_free_path_along_best_axis_1e-16_ohm_m2": 15.2, "resistivity_times_mean_free_path_along_worst_axis_1e-16_ohm_m2": 25.2}, "ground_state": {"method": "r²SCAN", "program": "dft", "energy_above_hull_meV_per_atom": 34, "magnetic_order": "none"}, "notes_on_the_results": {"notes": ["The plasma frequency is 2.97 eV in the ab plane and 2.32 along c, with a root mean square of 2.77. On their own k-mesh, these sums have 0.97 states per eV and atom at the Fermi level.", "The resistivity times λ is 15.2 × 10⁻¹⁶ Ω m² in the ab plane and 25.2 along c, with a harmonic mean of 17.5."]}, "run_times": {"this_property": ["r²SCAN single point with band energies, 9 runs (16 atoms, 243 k-points): from 10 s (bands at 40 k-points) to 69 s (bands at 1,012 k-points) on 16 vCPUs (AMD EPYC), summing to 4.4 min.", "BoltzTraP2, band interpolation and Boltzmann transport, 5 runs (16 atoms, 14 bands): from 3 s (40 irreducible k-points) to 11 s (1,012 irreducible k-points) on 4 vCPUs (AMD EPYC), summing to 26 s.", "Together these used 72 vCPU-minutes."]}}